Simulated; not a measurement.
{"formula": "Ba3GeS5", "space_group": "Pnma", "property": "Seebeck coefficient against doping and temperature", "of": {"carriers": "electrons"}, "method": {"name": "Boltzmann equation at a constant relaxation time, on HSE06's bands with spin–orbit coupling, as our own script fitted them to its levels and r²SCAN's", "program": "The DFT code and BoltzTraP2 26.3.1", "known_error": "In our only tests with gaps over 1 eV in r²SCAN, on three oxides and TiCoSb, whose gaps reach 2.2 eV, it fell short of all 14 measured coefficients, typically by a third. Our checks add no k-points between the lines that a note describes, so a value can occasionally be off by several times what they show, above all where many bands cross near an edge, as in a supercell."}, "notes": ["Each mass is that of one parabolic band with as many electrons and the same conductivity or Seebeck coefficient.", "The values without an axis are for grains of all orientations side by side.", "While one sign of carrier conducts, the coefficient depends on how the relaxation time changes with energy, and not on its length. The second set of values has scattering in proportion to the density of states, which in doped crystals missed measurements by more, nearly always falling short, and sometimes had the wrong sign.", "The highest power factor is sought among the dopings of 10¹⁷ to 10²¹ per cm³ that give the coefficient the carriers' own sign, and leave the Fermi level within 0.5 eV of the gap.", "Doping only moves the Fermi level in the static crystal's bands, which is crude at 10²¹ per cm³. Phonon drag and polarons are left out, and whether the crystal can be so doped or so heated isn't calculated.", "The remaining notes are on the crystal's structure and ground state.", "The gap in r²SCAN+rVV10 is typically 20 to 30% too narrow, by our tests."], "values": {"net_doping_per_cm3": [1e+18, 1e+19, 1e+20, 1e+21], "seebeck_coefficient_microvolt_per_K": {"300 K": [-540, -344, -164, -38], "600 K": [-632, -434, -241, -74], "900 K": [-678, -480, -284, -102]}, "seebeck_coefficient_with_scattering_by_density_of_states_microvolt_per_K": {"300 K": [-481, -286, -113, -21], "600 K": [-579, -382, -194, -49], "900 K": [-632, -434, -241, -71]}, "seebeck_coefficient_by_axis_microvolt_per_K": {"a": {"300 K": [-530, -333, -150, -24], "600 K": [-612, -414, -220, -50], "900 K": [-654, -456, -260, -76]}, "b": {"300 K": [-547, -351, -172, -46], "600 K": [-644, -446, -253, -85], "900 K": [-691, -493, -297, -112]}, "c": {"300 K": [-530, -334, -154, -8], "600 K": [-608, -410, -215, -32], "900 K": [-644, -446, -248, -58]}}, "conductivity_over_relaxation_time_1e18_per_ohm_m_s": {"300 K": [0.034, 0.34, 3.2, 24], "600 K": [0.03, 0.3, 2.9, 23], "900 K": [0.026, 0.26, 2.6, 21]}, "conductivity_over_relaxation_time_by_axis_1e18_per_ohm_m_s": {"a": {"300 K": [0.016, 0.16, 1.5, 8.4], "600 K": [0.013, 0.13, 1.2, 7.5], "900 K": [0.01, 0.1, 0.96, 6.6]}, "b": {"300 K": [0.061, 0.6, 5.9, 54], "600 K": [0.057, 0.57, 5.7, 52], "900 K": [0.054, 0.54, 5.4, 49]}, "c": {"300 K": [0.024, 0.24, 2.2, 11], "600 K": [0.019, 0.19, 1.8, 9.7], "900 K": [0.015, 0.15, 1.4, 8.4]}}, "fermi_level_above_the_conduction_band_bottom_eV": {"300 K": [-0.1, -0.03, 0.04, 0.22], "600 K": [-0.25, -0.13, 0.0, 0.21], "900 K": [-0.43, -0.25, -0.07, 0.19]}, "conductivity_mass_in_electron_masses": {"300 K": [0.83, 0.84, 0.88, 1.2], "600 K": [0.95, 0.95, 0.98, 1.2], "900 K": [1.1, 1.1, 1.1, 1.3]}, "seebeck_mass_in_electron_masses": {"300 K": [1.4, 1.4, 1.5, 1.3], "600 K": [1.5, 1.5, 1.5, 1.3], "900 K": [1.4, 1.4, 1.4, 1.2]}, "highest_power_factor_over_relaxation_time_1e10_W_per_m_K2_s": {"300 K": 8.9, "600 K": 20, "900 K": 28}, "doping_at_that_power_factor_per_cm3": {"300 K": 2e+20, "600 K": 3e+20, "900 K": 4e+20}, "seebeck_coefficient_at_that_power_factor_microvolt_per_K": {"300 K": -132, "600 K": -160, "900 K": -171}, "gap_of_these_bands_eV": 3.15}, "structure": {"cell": {"a": 12.001, "b": 9.564, "c": 8.599}, "sites": [["Ba", "4c", 0.0203, 0.25, 0.1128], ["Ba", "8d", 0.182, 0.0179, 0.5761], ["Ge", "4c", 0.4008, 0.25, 0.8054], ["S", "4c", 0.2188, 0.25, 0.8493], ["S", "4c", 0.2657, 0.25, 0.3182], ["S", "4c", 0.4988, 0.25, 0.0201], ["S", "8d", 0.0557, 0.5593, 0.1801]], "relaxed_in": "r²SCAN+rVV10", "starting_structure": "a measured one from the Crystallography Open Database"}, "ground_state": {"method": "r²SCAN+rVV10", "program": "dft", "energy_above_hull_meV_per_atom": 0, "magnetic_order": "none"}, "notes_on_the_results": {"notes": ["The bands are r²SCAN's, corrected by a fit to HSE06's own levels at 34 k-points. Near the edges the fit misses a point that is left out of it by about 3 meV, on average.", "The bands have a gap of 3.15 eV.", "The sums count the calculated bands' states within 1.2 eV of the band edges, with BoltzTraP2's limit on the Fermi function's argument (fd._FD_XMAX) set to 60. For the second set, our script finds the mean squared velocity at each energy in bins of 0.005 meV, on up to eight randomly shifted k-meshes.", "BoltzTraP2 interpolated the bands from 231 k-points that symmetry leaves distinct, and misses further points near the edges by about 2 meV. The crystal's lattice planes lie up to 12.0 Å apart, so each k-point near a band edge was put on a line of 12 across the zone, at right angles to those planes. As a check, the sums were repeated with lines of half as many, and with a Fourier series that is smoother from one line to the next, each time with other random shifts. That changes the given tables of Seebeck coefficients and conductivities by 1% or less, with a coefficient's size taken as at least 86 μV/K and at most 500."]}, "run_times": {"this_property": ["r²SCAN single point, 2 runs (36 atoms): 38 s (12 k-points) and 39 s (54 k-points) on 4 vCPUs (Intel Xeon).", "r²SCAN single point with band energies, 3 runs (36 atoms, 12 k-points): from 29 s (bands at 7 k-points) to 73 s (bands at 15 k-points) on 4 vCPUs, summing to 2.8 min.", "r²SCAN+SOC single point with band energies, 6 runs (36 atoms, 12 k-points): from 63 s (bands at 10 k-points) to 4.5 min (bands at 46 k-points) on 16 vCPUs (Intel Xeon), summing to 13 min.", "Gaussian-process model of a hybrid's correction to the bands, 3 runs: 1 to 2 s each on 4 vCPUs (AMD EPYC), summing to 5 s.", "HSE06+SOC single point with band energies, 5 runs (36 atoms, 4 k-points, bands at 6 k-points, light settings): 3.9 to 6.6 min each on 32 vCPUs (Intel Xeon), summing to 24 min.", "r²SCAN+SOC single point with band energies, 3 runs (36 atoms, 12 k-points): from 3.4 min (bands at 44 k-points) to 5.5 min (bands at 43 k-points) on 16 vCPUs (Intel Xeon), summing to 14 min.", "BoltzTraP2, band interpolation and Boltzmann transport, 3 runs (36 atoms, 24 bands): from 28 s (174 irreducible k-points) to 33 s (231 irreducible k-points) on 4 vCPUs (AMD EPYC), summing to 92 s.", "Together these used 21 vCPU-hours."]}}